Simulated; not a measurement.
{"material": "AuZn₃ with Ni on 2 of 8 Au sites and Al on 10 of 24 Zn sites", "family": "alloyed compounds of solder joints and wire bonds", "design": {"compound": "AuZn3", "pad_additive": "Ni", "pad_percent": 20, "solder_additive": "Al", "solder_percent": 40}, "formula": "Au3NiZn7Al5", "started_from": "a measured structure of the plain compound (Zeitschrift für Metallkunde 49, 234, 1958; Crystallography Open Database 1510324)", "space_group_of_that_start": "Pm-3n", "method": "r²SCAN, at 0 K, with the cell and atoms relaxed and without spin–orbit coupling", "check_against_measurements": {"summary": "For plain compounds the change of volume passed its check against diffraction, where differences between two missed by 1.6 percentage points (root mean square, 106 crystals), or 2.1 for those of Fe and Co (19). So did an additive's effect on it in alloys without Fe or Co, missing by 0.8 in 10 series. The heat was compared with calorimetry on 52 crystals, and on 11 additions, whose effects it missed by 3.7 kJ for each mole of atoms, against a bar of 2.5, and the energy above rivals is unchecked.", "properties": {"change of volume": {"bar": "missed, with an error in an additive's effect of 1.01 percentage points in alloys with Fe or Co, the only ones that missed, against a bar of 1 and 1.7 for predicting no change", "least_change_taken_as_resolved": "2.2 percentage points"}, "heat of reaction": {"bar": "missed, with an error in a change of 11 kJ for each mole of atoms, against a bar of 8 and 27 for predicting no change", "least_change_taken_as_resolved": "11.1 kJ/mol of atoms"}}}, "warnings": "The compound is in the lowest of the ordered structures that were tried, which isn't always the one that is known, and it may form only when hot or under pressure. Most measured compounds of Cu, Ni, Fe and Co give out more heat than is calculated, so a positive heat needn't mean that one doesn't form. The rivals are the elements and a list of binary compounds, calculated in the same way, with no solid solutions or ternary compounds. Phonons aren't tested.", "volume_change_on_forming_from_the_solid_elements_percent": -1.19, "heat_of_formation_kJ_per_mole_of_atoms": -19.51, "energy_above_its_rivals_kJ_per_mole_of_atoms": 11.06, "rivals_lowest_mixture_by_shares_of_the_atoms": {"AuAl2": 0.469, "AuZn3": 0.125, "Ni2Zn11": 0.406}, "largest_move_of_an_atom_on_relaxing_angstrom": 0.59, "largest_strain_of_the_cells_shape_percent": 3.7, "passes_the_test_of_stability": false, "test_of_stability": "On relaxing, no atom moves by over 0.6 Å and the cell's shape strains by at most 12%. The crystal also lies at most 5 kJ for each mole of atoms above its rivals, or, if the compound without additives already lies above its own rivals, at most 5 kJ more than that.", "volume_cubic_angstrom_per_atom": 15.05, "density_g_per_cm3": 8.566, "structure_before_relaxing": {"cell_angstrom": [[7.8122, 0.0, 0.0], [0.0, 7.8122, 0.0], [0.0, 0.0, 7.8122]], "symbols": ["Ni", "Ni", "Au", "Au", "Au", "Au", "Au", "Au", "Al", "Zn", "Al", "Zn", "Zn", "Al", "Zn", "Al", "Al", "Zn", "Al", "Zn", "Zn", "Zn", "Zn", "Al", "Al", "Zn", "Zn", "Al", "Zn", "Zn", "Zn", "Al"], "fractional_positions": [[0.0, 0.0, 0.0], [0.5, 0.5, 0.5], [0.25, 0.0, 0.5], [0.75, 0.0, 0.5], [0.5, 0.75, 0.0], [0.5, 0.25, 0.0], [0.0, 0.5, 0.75], [0.0, 0.5, 0.25], [0.0, 0.165, 0.3], [-0.0, 0.835, 0.7], [0.335, 0.5, 0.8], [0.665, 0.5, 0.2], [-0.0, 0.835, 0.3], [-0.0, 0.165, 0.7], [0.665, 0.5, 0.8], [0.335, 0.5, 0.2], [0.3, -0.0, 0.165], [0.7, -0.0, 0.835], [0.8, 0.335, 0.5], [0.2, 0.665, 0.5], [0.3, -0.0, 0.835], [0.7, -0.0, 0.165], [0.8, 0.665, 0.5], [0.2, 0.335, 0.5], [0.165, 0.3, 0.0], [0.835, 0.7, 0.0], [0.5, 0.8, 0.335], [0.5, 0.2, 0.665], [0.835, 0.3, 0.0], [0.165, 0.7, 0.0], [0.5, 0.8, 0.665], [0.5, 0.2, 0.335]]}, "structure_after_relaxing": {"cell_angstrom": [[7.884, 0.2342, 0.0016], [0.2334, 7.9068, -0.0405], [0.0046, -0.0393, 7.7329]], "symbols": ["Ni", "Ni", "Au", "Au", "Au", "Au", "Au", "Au", "Al", "Zn", "Al", "Zn", "Zn", "Al", "Zn", "Al", "Al", "Zn", "Al", "Zn", "Zn", "Zn", "Zn", "Al", "Al", "Zn", "Zn", "Al", "Zn", "Zn", "Zn", "Al"], "fractional_positions": [[0.00922, 0.00821, 0.00132], [0.48614, 0.48832, 0.50199], [0.27382, 0.05446, 0.48228], [0.76034, 0.02388, 0.50333], [0.49779, 0.74983, 0.00375], [0.4671, 0.26549, 0.00174], [-0.0063, 0.46472, 0.75494], [-0.01007, 0.46528, 0.25002], [-0.00084, 0.13941, 0.2959], [-0.00753, 0.80356, 0.717], [0.3305, 0.52069, 0.78964], [0.65664, 0.5056, 0.2108], [0.02402, 0.80505, 0.28542], [0.00396, 0.13723, 0.70159], [0.66111, 0.4992, 0.79717], [0.32101, 0.53288, 0.21917], [0.29737, -0.00589, 0.14763], [0.71499, -0.00807, 0.84363], [0.78458, 0.35604, 0.50478], [0.24361, 0.72118, 0.51573], [0.27567, -0.04214, 0.80778], [0.72553, -0.02114, 0.16591], [0.80169, 0.67948, 0.48712], [0.19719, 0.37223, 0.50044], [0.14496, 0.28618, -0.00139], [0.83625, 0.69038, 0.00246], [0.51248, 0.80237, 0.3437], [0.49988, 0.21124, 0.67465], [0.80632, 0.2703, 0.00673], [0.15124, 0.71444, -0.00534], [0.52973, 0.78974, 0.66474], [0.51162, 0.21967, 0.32545]]}, "additives_sites": "One ordered arrangement, the lowest that the learned potential PET-MAD found on relaxing candidates. It also gave the starting volume.", "run_times": ["search of arrangements with the learned potential PET-MAD (32 atoms): 206 s on 16 vCPUs (Intel Xeon).", "r²SCAN relaxation of the cell (32 atoms): 1,756 s on 16 vCPUs (AMD EPYC).", "r²SCAN relaxation of the cell (32 atoms): 2,152 s on 60 vCPUs (Intel Xeon).", "r²SCAN bands in the DFT code (32 atoms): 108 s on 60 vCPUs (Intel Xeon)."]}